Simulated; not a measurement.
{"formula": "NiCoTe2", "space_group": "Ibam", "property": "orbital make-up of the electronic states", "method": {"name": "r²SCAN+rVV10, with Löwdin's projections of the states", "program": "our DFT code", "known_error": "In our tests on 61 crystals, our DFT code and VASP agreed within 0.05 eV on a centre and 1 point on a share nine times in ten, but another choice of orbitals often changes a share by 10 to 60% of itself, and typically moves a centre by 0.1 eV, or by 0.3 for an early metal's d and 0.7 for a metal's p."}, "notes": ["Our DFT code projects the states on free atoms' orbitals, made orthogonal by Löwdin's method, and our own script averages over energy, so counts and shares are approximate.", "A shell's centre is the mean energy of the middle 80% of its filled states, over all its element's atoms, and its marks are the means around their 10% and 90% points. Its count includes its share of the bonds, so a formally empty shell has one too.", "Energies are from the Fermi level, and states are counted down to −12 eV, or −17 for Te 5s and Te 5p. A shell may have gaps between its marks, so its centre is a mean and needn't be a level. Weight in a distant band can pull a mark far out, and the centre too.", "Densities of states are of both spins, and are converged to about 5%, except beside narrow peaks and in dips. Those at the Fermi level are averaged over about 0.1 eV, so beside a steep edge they take in its tail.", "The rest of the states lies in shells that aren't named, such as most elements' outer s, or in no orbital, as between the atoms. Most metals' empty p shells aren't projected on, so their neighbours' counts and shares take in part of that weight.", "These states are calculated without spin–orbit coupling, which would split Te 5p.", "The remaining notes are on the crystal's structure and ground state.", "r²SCAN+rVV10 can give a metal moments that are too large, or that the real one lacks, and can choose the wrong order.", "r²SCAN puts the magnetic metals Cr, Fe and Co too low in energy beside many of their compounds, so this crystal's energy above the hull may be too high."], "caution": "The crystal's structure or ground state is in some doubt; see the notes after the results.", "values": {"filled_shells": {"Ni 3d": {"electrons_per_atom": 8.9, "centre_eV": -2.06, "lower_mark_eV": -3.8, "upper_mark_eV": -0.7}, "Co 3d": {"electrons_per_atom": 7.8, "centre_eV": -2.51, "lower_mark_eV": -4.4, "upper_mark_eV": -0.6}, "Te 5s": {"electrons_per_atom": 1.9, "centre_eV": -11.84, "lower_mark_eV": -12.8, "upper_mark_eV": -7.2}, "Te 5p": {"electrons_per_atom": 4.3, "centre_eV": -3.64, "lower_mark_eV": -5.7, "upper_mark_eV": -0.9}}, "states_at_the_fermi_level_per_eV_per_atom": 0.54, "mean_states_per_eV_per_atom_in_ranges_from_the_fermi_level": {"−1.5 to 0 eV": 1.04, "−0.3 to 0 eV": 0.54, "0 to 0.3 eV": 0.85, "0 to 1.5 eV": 0.71}, "shares_at_the_fermi_level_percent": {"Co 3d": 35, "Te 5p": 35, "Ni 3d": 24, "Te 5s": 1, "the rest": 4}, "states_at_the_fermi_level_per_eV_per_atom_of_its_element": {"Ni 3d": 0.52, "Co 3d": 0.76, "Te 5s": 0.012, "Te 5p": 0.37}}, "structure": {"cell": {"a": 5.351, "b": 12.343, "c": 5.203}, "sites": [["Ni", "4a", 0, 0, 0.25], ["Co", "4b", 0.5, 0, 0.25], ["Te", "8j", 0.2521, 0.3633, 0]], "relaxed_in": "r²SCAN+rVV10", "starting_structure": "a calculated one from the Alexandria database"}, "ground_state": {"method": "r²SCAN+rVV10", "program": "our DFT code", "energy_above_hull_meV_per_atom": 113, "magnetic_order": "antiferromagnetic"}, "notes_on_the_results": {"notes": ["Within 1.5 eV of the Fermi level the density of states, per eV and atom and averaged over about 0.1 eV, is highest (1.68) at −0.60 eV. It stays above half of that from −1.23 to −0.38 eV. Within 1.5 eV of the Fermi level it is lowest (0.36) at the upper end of that range.", "The remaining notes are on the crystal's structure and ground state.", "Another structure of this formula, one from the Materials Project in space group P-3m1, lies 10 meV per atom below the crystal.", "Against the structure on which the magnetic orders were first compared, the lowest one's relaxation strains the crystal by up to 3.0%."]}, "run_times": {"this_property": ["Our DFT code, r²SCAN+rVV10 single point with density of states (16 atoms, 147 k-points, 936-point k-mesh for the density of states, spin-polarised): 2.4 min on 16 vCPUs (Intel Xeon)."]}}